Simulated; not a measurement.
{"formula": "RuC4O4", "space_group": "Ibam", "property": "quasiparticle band gap", "method": {"name": "G₀W₀ from r²SCAN with the DFT code's correction for the incomplete basis, without phonons or spin–orbit coupling, but for the values that name the coupling", "program": "The DFT code, with the basis correction from", "known_error": "In our tests on 13 compounds of Ru, Pd, Os, Ir or Pt, G₀W₀ from r²SCAN with the basis correction and the self-energy's diagonal alone missed 8 measured band gaps by 0.1 eV on average (by 13% in the median) and by 0.3 at worst, and was too wide in 5 and too narrow in 3. It lay from 0.12 eV below to 0.54 eV above the 5 measured optical gaps, which excitons can lower, and differed from them by 10% in the median. Spin–orbit coupling was included in those tests. No compound in those tests contains O, or has a measured gap over 2 eV, so the error may be larger here."}, "notes": ["For the gap with spin–orbit coupling, each band edge is moved as the coupling moves it in r²SCAN.", "Excitons absorb light below this gap: by some tens of meV in a covalent semiconductor, by up to several tenths of an eV in an oxide, and by 1 to 4 eV where molecular ions or separate groups, such as NO₂⁻ or VO₄³⁻, hold them.", "Coordinates of k are in the reciprocal axes of the conventional cell."], "structure": {"cell": {"a": 6.768, "b": 13.975, "c": 5.726}, "sites": [["Ru", "4c", 0, 0, 0], ["C", "8j", 0.1211, 0.1257, 0], ["C", "8j", 0.2578, 0.9403, 0], ["O", "8j", 0.0904, 0.4045, 0], ["O", "8j", 0.1923, 0.1998, 0]], "relaxed_in": "r²SCAN+rVV10", "starting_structure": "a calculated one from the Materials Project"}, "values": {"band_gap_eV": 3.43, "gap_type": "indirect", "valence_top_at": "near k = (0.37, 0, 0)", "conduction_bottom_at": "near k = (0, 1, 0.25)", "least_direct_gap_eV": 3.7, "least_direct_gap_at": "Γ", "numerical_error_eV": 0.25, "quasiparticle_weight_at_valence_top": 0.78, "quasiparticle_weight_at_conduction_bottom": 0.75, "gap_between_the_same_states_in_r²SCAN_eV": 2.5, "gap_between_the_same_states_with_bare_exchange_eV": 7.8, "band_gap_with_spin_orbit_eV": 3.43, "least_direct_gap_with_spin_orbit_eV": 3.7}, "ground_state": {"method": "r²SCAN+rVV10", "program": "dft", "energy_above_hull_meV_per_atom": 230, "band_gap_eV": 2.45, "magnetic_order": "none"}, "notes_on_the_results": {"notes": ["G₀W₀ starts from r²SCAN without rVV10, whose gap on this structure is 2.45 eV.", "In r²SCAN+rVV10 the conduction-band bottom is at the zone-boundary point k = (0, 1, 0), where G₀W₀'s band is too near its own bottom to tell which is lower.", "On 32 k-points, with the screening and the empty bands cut off at 100 eV, G₀W₀'s gap is an unconverged 3.81 eV between the final edge states. Extrapolating the mesh, from 12 and 32 points, changes that by −0.02 eV. The DFT code's own correction for the incomplete basis, taken from two further runs on that finer mesh, one without it and one with it and with the program's own choice of bands and screening cutoff, changes it by −0.35 eV. An edge lies between the mesh's points, where the correction is interpolated. The numerical error is about ±0.25 eV, mostly from the basis. The basis's share of that error isn't measured for this crystal, but is taken as 40% of the correction, and at least 0.25 eV.", "The compact d levels of Ru converge very slowly with the basis in GW, so where they form a band edge, the gap rests on the DFT code's correction for that basis, and may be off by a few tenths of an eV. Its accuracy isn't established for Ru, where the error may be larger.", "Spin–orbit coupling changes r²SCAN's gap by under 0.02 eV.", "As is usual, this G₀W₀ takes only the self-energy's diagonal, and linearises the quasiparticle equation. The weights Z are from the runs without the basis correction.", "The DFT code gives the quasiparticle levels and their correction for the basis, and our own scripts extrapolate them in k-points and interpolate them onto a denser mesh of k-points."]}, "run_times": {"this_property": ["G₀W₀@r²SCAN quasiparticle energies with their ground state (18 atoms, 12 k-points, 671 bands, 100 eV screening cutoff): 19 s on 4 vCPUs (AMD EPYC).", "G₀W₀@r²SCAN quasiparticle energies with their ground state (18 atoms, 32 k-points, 671 bands, 100 eV screening cutoff): 17 s on 16 vCPUs (AMD EPYC).", "r²SCAN+rVV10 single point with band energies (18 atoms, 32 k-points, bands at 9 k-points): 5 s on 4 vCPUs (AMD EPYC 9R45).", "G₀W₀@r²SCAN quasiparticle energies without the basis correction, with their ground state (18 atoms, 32 k-points, 671 bands, 100 eV screening cutoff): 3.7 min on 4 vCPUs (Intel Xeon).", "G₀W₀@r²SCAN quasiparticle energies with the basis correction, with their ground state (18 atoms, 32 k-points, 412 bands, 100 eV screening cutoff): 3.3 min on 4 vCPUs (Intel Xeon).", "r²SCAN single point, 2 runs (18 atoms): 6 s (32 k-points) and 21 s (147 k-points) on 4 vCPUs.", "r²SCAN single point with band energies (18 atoms, 32 k-points, bands at 62 k-points): 7 s on 16 vCPUs (AMD EPYC).", "r²SCAN single point with band energies (18 atoms, 32 k-points, bands at 15 k-points): 20 s on 4 vCPUs (Intel Xeon).", "r²SCAN+SOC single point with band energies (18 atoms, 32 k-points, with a search for the band edges over many further k-points): 3 s on one H100 GPU.", "r²SCAN single point with band energies (18 atoms, 32 k-points, bands at 2 k-points): 6 s on 4 vCPUs (Intel Xeon 6975P-C).", "r²SCAN+rVV10 single point with band energies (18 atoms, 32 k-points, bands at 2 k-points): 5 s on 4 vCPUs (AMD EPYC 9R45).", "Together these used 40 vCPU-minutes and 3 s of an H100."]}}